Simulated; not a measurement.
{"formula": "MoSeS", "space_group": "P-6m2", "property": "point defect", "of": {"defect": "F on Se's site"}, "method": {"name": "HSE06 supercell at one k-point, with the atoms held where r²SCAN+rVV10 left them after a search in PBEsol, and corrected for its size", "program": "VASP 6.6.1, with our DFT code for the band gap and the permittivities, and pydefect 0.10.1 for the correction", "known_error": "Twenty donors' levels were 0.13 eV from measured ones on average, but the eight deeper than 0.1 eV were 0.3 off and the worst 1.2."}, "notes": ["Charges from +1 to −1 were calculated, in a supercell of 54 atoms whose images lie 9.7 Å apart. There, at one mean-value k-point, away from Γ, VASP relaxed eleven defect structures with PBEsol, and then, with r²SCAN+rVV10, the best at each charge that the defect held. A relaxation stops, often at its first step in the second functional, once it is predicted to gain under 4 meV more in the first or 8 meV in the second, and that gain is counted. One that runs out of steps may have up to 50 meV left. The size correction (after Kumagai and Oba) uses a static permittivity of 6.4 to 15.8 by axis.", "Only the nearest neighbours are listed, so longer bonds may be left out."], "caution": "The crystal's structure or ground state is in some doubt; see the notes after the results.", "values": {"host_band_gap_eV": 0.99, "stable_charges": [1, 0], "further_charges_may_be_stable": true, "transition_levels": [{"charges": "+1/0", "above_valence_band_eV": 0.9, "below_conduction_band_eV": 0.09}]}, "structure": {"cell": {"a": 3.237, "c": 12.766}, "sites": [["Mo", "1a", 0, 0, 0], ["Mo", "1d", "1/3", "2/3", 0.5], ["Se", "2g", 0, 0, 0.3683], ["S", "2h", "1/3", "2/3", 0.1204]], "relaxed_in": "r²SCAN+rVV10", "starting_structure": "a calculated one from the Alexandria database"}, "ground_state": {"method": "r²SCAN+rVV10", "program": "our DFT code", "energy_above_hull_meV_per_atom": 13, "magnetic_order": "none"}, "notes_on_the_results": {"notes": ["VASP then ran HSE06 on three of the defect's structures and on the perfect cell, with the atoms held. Those are the states that were stable in r²SCAN or might become so, and the hybrid hasn't tested any other charge. The valence-band top is the perfect cell's highest level, moved by r²SCAN's step from its k-point to the true top, and the gap of 1.0 eV is HSE06's by our DFT code.", "As the Fermi level rises through the gap, the defect's charge goes from +1 to 0. (+1/0) lies 0.90 eV above the valence-band top and 0.09 eV below the conduction-band bottom. No negative state was found to be stable in the gap (but no starting structure put a second electron into the first one's distortion).", "Counting from the valence-band top, the study from r²SCAN+rVV10's energies, in the same gap, has (+1/0) at 0.90 eV. That study's energy at a charge of 0 isn't plain r²SCAN's, whose self-interaction tends to spread a carrier. The trapped electron's energy is taken from its orbital, as calculated in the same structure without that carrier. Not all of that study's levels are settled.", "At a charge of +1, it has 3 Mo at 2.20 Å, where Se had 3 Mo at 2.51 Å, and lies 0.5 Å off the site. At a charge of 0, with one unpaired electron and 75% of the atoms' spin on one Mo, it has 3 Mo at 2.15 to 2.64 Å, where Se had 3 Mo at 2.51 Å, and lies 0.4 Å off the site.", "The remaining notes are on the crystal's structure and ground state.", "At its size, the gap in r²SCAN+rVV10 is typically 20 to 40% too narrow, by our tests, and can be under half the real one."]}, "run_times": {"this_property": ["Our DFT code, r²SCAN single point, 2 runs (6 atoms): 5 s (98 k-points) and 7 s (432 k-points) on 4 vCPUs (AMD EPYC).", "Our DFT code, r²SCAN single point with band energies, 3 runs (6 atoms): from 6 s (300 k-points, bands at 13 k-points) to 13 s (300 k-points, bands at 124 k-points) on 4 vCPUs (AMD EPYC), summing to 30 s.", "Our DFT code, HSE06 single point with band energies (6 atoms, 243 k-points, bands at 2 k-points): 40 s on 16 vCPUs (AMD EPYC).", "Our DFT code, HSE06 single point (6 atoms, 243 k-points): 28 s on 16 vCPUs (AMD EPYC).", "Our DFT code, r²SCAN DFPT Γ-point phonons, permittivity and Born charges with their ground state (6 atoms, 300 k-points, further k-points of its own for the field's response): 24 s on 16 vCPUs (AMD EPYC).", "pydefect, finite-size charge corrections, 14 runs: 2 to 3 s each on 4 vCPUs (AMD EPYC), summing to 35 s.", "Its runs, timed or not, include those on the perfect crystal, and the semilocal search for the defect's structures."]}}